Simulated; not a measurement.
{"formula": "TiTaNbMo", "space_group": "Imm2", "property": "Bader charges", "method": {"name": "r²SCAN, with Bader's analysis of the density", "program": "our DFT code", "known_error": "In our tests on over 100 crystals, our DFT code's and VASP's mean charges of an element differed by 0.01 e in the median, and by about 0.3 e at most, in perchlorates, where our DFT code's match a calculation with all the electrons."}, "notes": ["A Bader charge is not an oxidation state: in a salt it's usually smaller, and in an alloy it also counts how the atoms share the space.", "Our own script averages the atoms' charges, and gives any maximum of the density on a bond between two like atoms of a non-metal or metalloid to those atoms.", "Electrons between the atoms, as in an electride, count as an atom's unless the density has a maximum there.", "The values leave out spin–orbit coupling."], "values": {"mean_charges_e": {"Ti": 1.01, "Ta": -0.03, "Nb": -0.01, "Mo": -0.97}, "mean_basin_volumes_Å3": {"Ti": 11.3, "Ta": 19.0, "Nb": 17.9, "Mo": 19.9}}, "structure": {"cell": {"a": 3.217, "b": 4.629, "c": 9.154}, "sites": [["Ti", "2a", 0, 0, 0], ["Ta", "2b", 0, 0.5, 0.2314], ["Nb", "2a", 0, 0, 0.4704], ["Mo", "2b", 0, 0.5, 0.7381]], "relaxed_in": "r²SCAN", "starting_structure": "a calculated one from the Alexandria database"}, "ground_state": {"method": "r²SCAN", "program": "our DFT code", "energy_above_hull_meV_per_atom": 21, "magnetic_order": "none"}, "run_times": {"this_property": ["Our DFT code, r²SCAN single point with Bader charges (4 atoms, 3,000 k-points): 45 s on 4 vCPUs (AMD EPYC)."]}}